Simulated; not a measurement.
{"formula": "Ba2Cu(PO4)2", "space_group": "C2/m", "property": "dielectric response", "method": {"name": "r²SCAN finite displacements for the vibrations and the Born charges, by forces and Berry phases, and HSE06 perturbation theory for the electronic permittivity, at 0 K, in its magnetic order and averaged over that order's domains", "program": "dft", "known_error": "In our tests of this method on magnetic insulators in which HSE06 gave a value, most of them with a U, the electronic permittivity was typically 5% from the measured one (12 crystals, whose mean errors reached 10%), and the static one typically 7% (15, many measured at room temperature, whose mean errors reached 21%)."}, "notes": ["Perturbation theory here doesn't take r²SCAN with spin, so the electronic permittivity is HSE06's, on the same structure.", "The indices and the reflectance, at normal incidence, hold well below the gap and above the vibrations, and the polarisability is by Clausius and Mossotti's relation. A single permittivity is a mean over directions, and the single index and the reflectance follow from the mean electronic permittivity. The principal indices are listed lowest first, and the birefringence is their spread.", "Tensors have x along a and y in the plane of a and b, and a Born tensor is that of the atom at its site's listed position, with a row for each direction of the field. An element's sites are numbered in the structure's order.", "The listed frequencies are harmonic, at Γ and transverse, with each degenerate set given once. Stability away from Γ wasn't calculated.", "The remaining notes are on the crystal's structure and ground state.", "r²SCAN can choose the wrong magnetic order, or give one to a crystal that really has none."], "caution": "The crystal's structure or ground state is in some doubt; see the notes after the results.", "values": {"static_permittivity": 6.45, "electronic_permittivity": 2.67, "ionic_permittivity": 3.78, "refractive_index": 1.63, "principal_refractive_indices": [1.595, 1.647, 1.659], "birefringence": 0.065, "reflectance_below_the_gap": 0.058, "electronic_polarisability_Å3_per_formula_unit": 17.8, "static_permittivity_tensor": [[5.9, 0, -0.2], [0, 6.65, 0], [-0.2, 0, 6.81]], "electronic_permittivity_tensor": [[2.68, 0, 0.07], [0, 2.75, 0], [0.07, 0, 2.58]], "born_charges_e": [{"site": "Ba", "mean": 2.65, "tensor": [[2.87, 0, -0.03], [0, 2.35, 0], [-0.05, 0, 2.74]]}, {"site": "Cu", "mean": 1.82, "tensor": [[1.85, 0, 0.5], [0, 2.78, 0], [0.64, 0, 0.83]]}, {"site": "P", "mean": 3.34, "tensor": [[2.83, 0, 0.31], [0, 3.85, 0], [-0.23, 0, 3.35]]}, {"site": "O1", "mean": -1.78, "tensor": [[-1.8, 0, -0.5], [0, -1.81, 0], [-0.33, 0, -1.71]]}, {"site": "O2", "mean": -1.68, "tensor": [[-2.2, 0, 0.25], [0, -1.0, 0], [0.41, 0, -1.84]]}, {"site": "O3", "mean": -1.72, "tensor": [[-1.31, -0.19, -0.14], [-0.2, -2.39, -0.62], [-0.06, -0.52, -1.48]]}], "infrared_active_frequencies_cm-1": [121, 125, 131, 143, 178, 211, 218, 309, 324, 447, 464, 531, 561, 612, 930, 940, 1008, 1093], "permittivity_that_each_adds": [0.29, 0.75, 0.22, 0.26, 0.65, 0.38, 0.0, 0.47, 0.09, 0.0, 0.03, 0.12, 0.05, 0.05, 0.21, 0.01, 0.11, 0.1], "other_optical_frequencies_cm-1": [70, 87, 106, 110, 156, 167, 210, 246, 273, 409, 423, 550, 567, 609, 930, 942, 1043, 1112], "highest_polar_longitudinal_frequency_cm-1": 1155}, "structure": {"cell": {"a": 12.2, "b": 5.142, "c": 6.896, "beta": 105.62}, "sites": [["Ba", "4i", 0.3262, 0, 0.2855], ["Cu", "2a", 0, 0, 0], ["P", "4i", 0.3673, 0, 0.7987], ["O", "4i", 0.2456, 0, 0.6581], ["O", "4i", 0.4539, 0, 0.6769], ["O", "8j", 0.1215, 0.2561, 0.0622]], "relaxed_in": "r²SCAN", "starting_structure": "a calculated one from the Open Quantum Materials Database"}, "ground_state": {"method": "r²SCAN", "program": "dft", "energy_above_hull_meV_per_atom": 0, "magnetic_order": "antiferromagnetic"}, "notes_on_the_results": {"notes": ["Of the 3.78 that the ions add to the mean permittivity, 0.75 comes from the vibration at 125 cm⁻¹ (kinetic energy 42% Ba, 34% Cu and 18% O), 0.65 from that at 178 cm⁻¹ (46% O, 21% Ba, 19% Cu and 14% P) and 0.47 from that at 309 cm⁻¹ (53% O and 44% Cu). The lowest vibration that adds 0.1 or more is at 121 cm⁻¹ (36% Ba, 29% O and 29% Cu), and adds 0.29. The polar vibrations' mean frequency, weighted by what each adds and taken over inverse squares, is 171 cm⁻¹.", "The lowest optical vibration's kinetic energy is 59% Ba and 32% O, and the highest one's 58% O and 41% P.", "The structure's symmetry forbids piezoelectricity.", "For comparison, the crystal was relaxed again and calculated wholly in PBEsol, with a U of 7 eV on Cu. Its volume there is 1.6% smaller. Its gap on the k-mesh is then 2.00 eV. That gives a mean electronic permittivity of 3.09 and a static one of 7.14, with the lowest vibration at 69 cm⁻¹. That relaxation, and any run in PBEsol with phonons or Berry phases, count in this record's times, but not in its values.", "The remaining notes are on the crystal's structure and ground state.", "The crystal's relaxation began in space group P-1 with 13 atoms in the primitive cell, and ended within 0.03 Å of the higher symmetry of space group C2/m.", "Without a U, the gap in r²SCAN of a compound with moments on an open d shell can be several times too narrow."]}, "run_times": {"this_property": ["r²SCAN finite-difference Γ-point phonons with their ground state (26 atoms, 48 k-points, spin-polarised): 14 min on 16 vCPUs (Intel Xeon).", "r²SCAN single point with Berry-phase polarisation, 40 runs (26 atoms, 75 k-points, spin-polarised): 17 s to 2.3 min each on 16 vCPUs (Intel Xeon), summing to 36 min.", "HSE06 single point (26 atoms, 12 k-points, spin-polarised): 51 s on 16 vCPUs (Intel Xeon).", "HSE06 DFPT permittivity and Born charges with their ground state (26 atoms, 12 k-points, further k-points of its own for the field's response, spin-polarised): 9.2 min on 32 vCPUs (Intel Xeon).", "PBEsol+U single point, 3 runs (26 atoms, spin-polarised): from 11 s (24 k-points) to 36 s (108 k-points) on 16 vCPUs (Intel Xeon), summing to 61 s.", "PBEsol+U search for the lowest filling of the orbitals (26 atoms, 8 k-points, spin-polarised, light settings): 35 s on 4 vCPUs (Intel Xeon).", "PBEsol+U relaxation (26 atoms, 24 k-points, spin-polarised, 6 steps): 31 s on 16 vCPUs (Intel Xeon).", "PBEsol+U single point with band energies, 2 runs (26 atoms, 108 k-points, spin-polarised): 42 s (bands at 38 k-points) and 53 s (bands at 76 k-points) on 16 vCPUs (Intel Xeon).", "PBEsol+U DFPT Γ-point phonons, permittivity and Born charges with their ground state (26 atoms, 48 k-points, further k-points of its own for the field's response, spin-polarised): 3.1 min on 16 vCPUs (Intel Xeon).", "Together these used 20 vCPU-hours."]}}